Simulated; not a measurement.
{"formula": "ErPdSn", "space_group": "P-62m", "property": "Bader charges", "method": {"name": "r²SCAN, with Bader's analysis of the density", "program": "our DFT code", "known_error": "In our tests on ten compounds of lanthanides with 4f in the core, our DFT code's charge on the lanthanide was 0.03 to 0.08 e higher than VASP's, and no other element's differed by more."}, "notes": ["Sites are numbered by element in the order of the structure's list, and are given only where an element's atoms differ by 0.05 e or more.", "A Bader charge is not an oxidation state: in a salt it's usually smaller, and in an alloy it also counts how the atoms share the space.", "Our own script averages the atoms' charges, and gives any maximum of the density on a bond between two like atoms of a non-metal or metalloid to those atoms.", "Electrons between the atoms, as in an electride, count as an atom's unless the density has a maximum there.", "The values leave out spin–orbit coupling.", "The remaining notes are on the crystal's structure and ground state.", "Er is calculated as trivalent, with its 4f electrons held in the core, so their moment and levels are left out. Its PAW file is pslibrary's, regenerated with an added f projector that was set by agreement with VASP.", "The ground state's values with spin–orbit coupling are our DFT code's without it, plus the changes that VASP finds in r²SCAN, since our DFT code can't add it with our PAW files that hold 4f electrons in the core."], "structure": {"cell": {"a": 7.45, "c": 3.966}, "sites": [["Er", "3f", 0.4067, 0, 0], ["Pd", "1a", 0, 0, 0], ["Pd", "2d", "1/3", "2/3", 0.5], ["Sn", "3g", 0.7411, 0, 0.5]], "relaxed_in": "r²SCAN", "starting_structure": "a calculated one from the Materials Project"}, "values": {"mean_charges_e": {"Er": 1.61, "Pd": -1.33, "Sn": -0.28}, "charges_of_unlike_sites_e": {"Pd1": -1.11, "Pd2": -1.44}, "mean_basin_volumes_Å3": {"Er": 16.2, "Pd": 23.4, "Sn": 24.0}}, "ground_state": {"method": "r²SCAN", "program": "our DFT code", "energy_above_hull_meV_per_atom": 0, "magnetic_order_without_4f_moments": "none"}, "run_times": {"this_property": ["Our DFT code, r²SCAN single point with Bader charges (9 atoms, 637 k-points): 45 s on 4 vCPUs (AMD EPYC)."]}}